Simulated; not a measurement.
{"formula": "C6H14N8O10S", "space_group": "C2/c", "property": "effective masses", "method": {"name": "r²SCAN+rVV10 without spin–orbit coupling or phonons, as the bare bands' conductivity masses, averaged over each edge's carriers at 300 K", "program": "The DFT code and BoltzTraP2 26.3.1"}, "notes": ["A carrier's mass is the harmonic mean over directions.", "The distance to the next band is the least at one k-point, among the states within 0.1 eV of the edge.", "Values are capped at 50 mₑ. A heavier mass is only rough, and the interpolation's noise can make it far too light.", "Coordinates of k are in the reciprocal axes of the conventional cell.", "The remaining notes are on the crystal's structure and ground state.", "In a crystal of molecules, the gap in r²SCAN+rVV10 was typically 35 to 45% narrower than by G₀W₀ in our tests."], "structure": {"cell": {"a": 18.433, "b": 5.848, "c": 13.315, "beta": 109.28}, "sites": [["C", "8f", 0.096, 0.0425, 0.0318], ["C", "8f", 0.1461, 0.2342, 0.4681], ["C", "8f", 0.171, 0.3678, 0.3913], ["H", "8f", 0.0439, 0.3409, 0.9768], ["H", "8f", 0.0539, 0.2843, 0.1102], ["H", "8f", 0.0955, 0.0599, 0.8702], ["H", "8f", 0.1131, 0.1415, 0.6767], ["H", "8f", 0.2236, 0.3433, 0.8805], ["H", "8f", 0.219, 0.4524, 0.1325], ["H", "8f", 0.2206, 0.2955, 0.2259], ["O", "8f", 0.0122, 0.4929, 0.8461], ["O", "8f", 0.0685, 0.203, 0.7654], ["O", "8f", 0.1586, 0.2958, 0.301], ["O", "8f", 0.2063, 0.4448, 0.9329], ["O", "8f", 0.2493, 0.3308, 0.1778], ["N", "8f", 0.0594, 0.2314, 0.0403], ["N", "8f", 0.1107, 0.0277, 0.444], ["N", "8f", 0.1244, 0.12, 0.6059], ["N", "8f", 0.1551, 0.2951, 0.5658], ["S", "4e", 0, 0.6469, 0.25]], "relaxed_in": "r²SCAN+rVV10", "starting_structure": "a measured one from the Crystallography Open Database"}, "values": {"electron_mass_mₑ": 11, "electron_masses_by_direction_mₑ": {"along b": 4.2, "at 11° from the normal to the bc plane": 36, "at 11° from c": "over 50"}, "electron_density_of_states_mass_mₑ": 12, "effective_density_of_conduction_states_at_300_K_per_cm3": 1e+21, "conduction_bottom_at": "near k = (0, 0.5, 0)", "distance_to_the_next_conduction_band_eV": 0.0, "hole_mass_mₑ": 4.6, "hole_masses_by_direction_mₑ": {"along b": 2.1, "along a": 5.8, "normal to the ab plane": "over 50"}, "hole_density_of_states_mass_mₑ": 6.7, "effective_density_of_valence_states_at_300_K_per_cm3": 4.4e+20, "valence_top_at": "zone-boundary point k = (1, 0, 0)", "distance_to_the_next_valence_band_eV": 0.0}, "ground_state": {"method": "r²SCAN+rVV10", "program": "dft", "energy_above_hull_meV_per_atom": 111, "magnetic_order": "none"}, "notes_on_the_results": {"notes": ["Electrons, whose edge lies at a point near k = (0, 0.5, 0): 4.16 mₑ along b, 36.4 at 11° from the normal to the bc plane and 58 at 11° from c, with a harmonic mean of 10.5. Their density-of-states mass, with all bands and valleys, is 11.9 mₑ. At the edge's own wavevector, the next band lies 0.01 eV higher. Among the states within 0.1 eV of the edge, that vertical distance falls to zero.", "Holes, whose edge lies at the zone-boundary point k = (1, 0, 0): 2.11 mₑ along b, 5.77 along a and 220 normal to the ab plane, with a harmonic mean of 4.61. Their density-of-states mass, with all bands and valleys, is 6.74 mₑ. At the edge's own wavevector, the next band lies 0.01 eV lower. Among the states within 0.1 eV of the edge, that vertical distance falls to zero."], "on_the_method": {"known_error": "We have no test on crystals of molecules or on bands as narrow as its electrons' and holes', whose masses depend strongly on the functional, and whose real carriers often hop as small polarons."}}, "run_times": {"this_property": ["r²SCAN+rVV10 single point with band energies, 5 runs (78 atoms, 16 k-points): from 9 s (bands at 1 k-point) to 2.3 min (bands at 320 k-points) on 16 vCPUs (Intel Xeon), summing to 6.0 min.", "BoltzTraP2, band interpolation and Boltzmann transport (78 atoms, 8 bands, 195 irreducible k-points): 2 s on 4 vCPUs (AMD EPYC).", "Together these used 97 vCPU-minutes."]}}